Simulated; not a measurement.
{"formula": "Cs2Br3Cl6", "space_group": "C2/c", "property": "Bader charges", "method": {"name": "r²SCAN+rVV10, with Bader's analysis of the density", "program": "our DFT code", "known_error": "In our tests on over 100 crystals, our DFT code's and VASP's mean charges of an element differed by 0.01 e in the median, and by about 0.3 e at most, in perchlorates, where our DFT code's match a calculation with all the electrons."}, "notes": ["Sites are numbered by element in the order of the structure's list, and are given only where an element's atoms differ by 0.05 e or more.", "A Bader charge is not an oxidation state: in a salt it's usually smaller, and in an alloy it also counts how the atoms share the space.", "Our own script averages the atoms' charges, and gives any maximum of the density on a bond between two like atoms of a non-metal or metalloid to those atoms.", "The remaining notes are on the crystal's structure and ground state.", "r²SCAN+rVV10 can choose the wrong magnetic order, or give one to a crystal that really has none."], "caution": "The crystal's structure or ground state is in some doubt; see the notes after the results.", "values": {"mean_charges_e": {"Cs": 0.88, "Br": 0.27, "Cl": -0.43}, "charges_of_unlike_sites_e": {"Br1": 0.35, "Br2": 0.23, "Cl1": -0.41, "Cl2": -0.39, "Cl3": -0.48}, "mean_basin_volumes_Å3": {"Cs": 37.6, "Br": 31.9, "Cl": 31.2}}, "structure": {"cell": {"a": 19.589, "b": 5.026, "c": 15.146, "beta": 102.37}, "sites": [["Cs", "8f", 0.1408, 0.258, 0.0106], ["Br", "4e", 0, 0.253, 0.25], ["Br", "8f", 0.1602, 0.4966, 0.7646], ["Cl", "8f", 0.0259, 0.2516, 0.41], ["Cl", "8f", 0.1, 0.2338, 0.6458], ["Cl", "8f", 0.2181, 0.7563, 0.8929]], "relaxed_in": "r²SCAN+rVV10", "starting_structure": "a calculated one from the Alexandria database"}, "ground_state": {"method": "r²SCAN+rVV10", "program": "our DFT code", "energy_above_hull_meV_per_atom": 72, "magnetic_order": "ferromagnetic", "kind_of_order_is_decided_in_this_method": false}, "notes_on_the_results": {"notes": ["The remaining notes are on the crystal's structure and ground state.", "The crystal's relaxation moved far from the starting structure.", "The magnetic order is undecided, since the lowest states are too close to rank with confidence.", "The gap depends on the order: in r²SCAN+rVV10 and on the same k-points, another state, with opposed spins and no net moment, has a gap that is 0.09 eV wider.", "In r²SCAN+rVV10, a gap as narrow as this crystal's is often half the real one, or less."]}, "run_times": {"this_property": ["Our DFT code, r²SCAN+rVV10 single point with Bader charges (22 atoms, 80 k-points, spin-polarised): 1.7 min on 16 vCPUs (Intel Xeon)."]}}